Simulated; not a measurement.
{"formula": "TmNi3Ga2", "space_group": "P6/mmm", "property": "orbital make-up of the electronic states", "method": {"name": "r²SCAN, with Löwdin's projections of the states", "program": "our DFT code", "known_error": "In our tests on 61 crystals, our DFT code and VASP agreed within 0.05 eV on a centre and 1 point on a share nine times in ten, but another choice of orbitals often changes a share by 10 to 60% of itself, and typically moves a centre by 0.1 eV, or by 0.3 for an early metal's d and 0.7 for a metal's p."}, "notes": ["Our DFT code projects the states on free atoms' orbitals, made orthogonal by Löwdin's method, and our own script averages over energy, so counts and shares are approximate.", "A shell's centre is the mean energy of the middle 80% of its filled states, over all its element's atoms, and its marks are the means around their 10% and 90% points. Its count includes its share of the bonds, so a formally empty shell has one too.", "Energies are from the Fermi level, and states are counted down to −12 eV, or −17 for Tm 5d, Ga 4s and Ga 4p. A shell may have gaps between its marks, so its centre is a mean and needn't be a level. Weight in a distant band can pull a mark far out, and the centre too.", "Densities of states are of both spins, and are converged to about 5%, except beside narrow peaks and in dips. Those at the Fermi level are averaged over about 0.1 eV, so beside a steep edge they take in its tail.", "The rest of the states lies in shells that aren't named, such as most elements' outer s, or in no orbital, as between the atoms. Most metals' empty p shells aren't projected on, so their neighbours' counts and shares take in part of that weight.", "The d shell of Tm is wide enough to take in part of the neighbours' states, so its weight in the filled states and at the Fermi level can be too high.", "The remaining notes are on the crystal's structure and ground state.", "A real form can lie above another if it is made at high pressure or temperature. DFT can also misrank two forms, as r²SCAN puts rutile above anatase, and hcp Co above bcc.", "Tm is calculated as trivalent, with its 4f electrons held in the core, so their moment and levels are left out. Its PAW file is pslibrary's, regenerated with an added f projector that was set by agreement with VASP."], "structure": {"cell": {"a": 8.779, "c": 3.876}, "sites": [["Tm", "1a", 0, 0, 0], ["Tm", "2d", "1/3", "2/3", 0.5], ["Ni", "3f", 0.5, 0, 0], ["Ni", "6l", 0.1791, 0.3582, 0], ["Ga", "6k", 0.3167, 0, 0.5]], "relaxed_in": "r²SCAN", "starting_structure": "a calculated one from the Materials Project"}, "values": {"filled_shells": {"Tm 5d": {"electrons_per_atom": 2.1, "centre_eV": -3.15, "lower_mark_eV": -7.4, "upper_mark_eV": -0.7}, "Ni 3d": {"electrons_per_atom": 8.9, "centre_eV": -2.23, "lower_mark_eV": -3.7, "upper_mark_eV": -1.1}, "Ga 4s": {"electrons_per_atom": 1.1, "centre_eV": -7.45, "lower_mark_eV": -9.9, "upper_mark_eV": -3.1}, "Ga 4p": {"electrons_per_atom": 2.5, "centre_eV": -3.85, "lower_mark_eV": -7.5, "upper_mark_eV": -0.9}}, "states_at_the_fermi_level_per_eV_per_atom": 0.44, "mean_states_per_eV_per_atom_in_ranges_from_the_fermi_level": {"−1.5 to 0 eV": 0.92, "−0.3 to 0 eV": 0.35, "0 to 0.3 eV": 0.57, "0 to 1.5 eV": 0.52}, "shares_at_the_fermi_level_percent": {"Ni 3d": 47, "Ga 4p": 22, "Tm 5d": 17, "Ga 4s": 2, "the rest": 12}, "states_at_the_fermi_level_per_eV_per_atom_of_its_element": {"Tm 5d": 0.45, "Ni 3d": 0.41, "Ga 4s": 0.023, "Ga 4p": 0.3}}, "ground_state": {"method": "r²SCAN", "program": "our DFT code", "energy_above_hull_meV_per_atom": 10, "magnetic_order_without_4f_moments": "none"}, "notes_on_the_results": {"notes": ["Within 1.5 eV of the Fermi level the density of states, per eV and atom and averaged over about 0.1 eV, is highest (2.55) at −1.35 eV. Within 1.5 eV of the Fermi level it is lowest (0.34) at −0.20 eV.", "The remaining notes are on the crystal's structure and ground state.", "The crystal lies 10 meV per atom above another structure of this formula, one built by analogy with a form of ErNi₃Ga₂, in space group P-62m."]}, "run_times": {"this_property": ["Our DFT code, r²SCAN single point with density of states (18 atoms, 225 k-points, 1,377-point k-mesh for the density of states): 42 s on 16 vCPUs (AMD EPYC)."]}}